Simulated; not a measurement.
{"formula": "Cu2ZnSnSe4", "space_group": "I-4", "property": "point defect", "of": {"defect": "interstitial H"}, "method": {"name": "HSE06 supercell at one k-point, with the atoms relaxed from where r²SCAN left them after a search in PBEsol, and corrected for its size, with r²SCAN's changes of energy in a larger supercell of 96 atoms", "program": "VASP 6.6.1, with our DFT code for the band gap and the permittivities, and pydefect 0.10.1 for the correction", "known_error": "Hydrogen's levels were 0.09 eV from measured ones on average in eight semiconductors; those tests had no larger supercell, no relaxation in the hybrid and no host whose gap r²SCAN closes."}, "notes": ["Charges from +1 to −1 were calculated, in a supercell of 48 atoms whose images lie 10.7 Å apart. There, at one mean-value k-point, away from Γ, VASP relaxed 20 defect structures with PBEsol, and then, with r²SCAN, the best at each charge that the defect held. A relaxation stops, often at its first step in the second functional, once it is predicted to gain under 4 meV more in the first or 8 meV in the second, and that gain is counted. One that runs out of steps may have up to 50 meV left. The size correction (after Kumagai and Oba) uses a static permittivity of 13.8 to 13.9 by axis, from our DFT code's perturbation theory with r²SCAN. That functional gives this crystal a direct gap of only 0.07 eV, so the permittivity is a rough one, from a coarse k-mesh that avoids the points of high symmetry.", "Only its likeliest places were calculated, so a lower one may have been missed. Only the nearest neighbours are listed, so longer bonds may be left out.", "The values leave out spin–orbit coupling.", "The remaining notes are on the crystal's structure and ground state.", "r²SCAN puts Cu's and Ag's filled d levels too high, so such a compound's gap is typically 0.6 to 1.1 eV too narrow, and can close."], "caution": "Some of these results are doubtful; see the notes after them.", "structure": {"cell": {"a": 5.699, "c": 11.383}, "sites": [["Cu", "2a", 0, 0, 0], ["Cu", "2c", 0, 0.5, 0.25], ["Zn", "2b", 0, 0, 0.5], ["Sn", "2d", 0, 0.5, 0.75], ["Se", "8g", 0.2332, 0.2591, 0.1201]], "relaxed_in": "r²SCAN", "starting_structure": "a calculated one from the Materials Project"}, "values": {"host_band_gap_eV": 0.99, "stable_charges": [1, -1], "further_charges_may_be_stable": true, "transition_levels": [{"charges": "+1/-1", "above_valence_band_eV": 0.86, "below_conduction_band_eV": 0.13}]}, "ground_state": {"method": "r²SCAN", "program": "our DFT code", "energy_above_hull_meV_per_atom": 6, "magnetic_order": "none"}, "notes_on_the_results": {"notes": ["VASP then relaxed the perfect cell and four of the defect's structures in HSE06, on the same lattice. The perfect cell's atoms moved by up to 0.03 Å, which gained 0.13 eV, and the defect's structures were given the same moves beforehand. The valence-band top is the perfect cell's highest level, moved by r²SCAN's step from its k-point to the true top. The gap of 0.99 eV is HSE06's by our DFT code on r²SCAN's structure, plus the 0.21 eV by which relaxing widened it at the cell's k-point.", "With r²SCAN, VASP also relaxed the states that are stable or nearly so in a larger supercell, of 96 atoms whose images lie 13.4 Å apart, and corrected them likewise. That changed their energies by +0.03 eV at +1, +0.02 eV at 0 and +0.05 eV at −1. HSE06 wasn't run in that cell, and its energies at those charges are given the same changes.", "As the Fermi level rises through the gap, the defect's charge goes from +1 to −1. (+1/−1) lies 0.86 eV above the valence-band top and 0.13 eV below the conduction-band bottom. It takes more than one electron at once (negative U), and there the charge 0 lies 0.12 eV higher by a hydrogen-like estimate.", "Counting from the valence-band top, the study from r²SCAN's energies, in HSE06's gap of 0.78 eV on r²SCAN's structure, has (+1/0) shallow, under 0.01 eV from the conduction-band bottom by a hydrogen-like model.", "At a charge of +1, it has 1 Se at 1.48 Å. At a charge of −1, it has 1 Se at 1.48 Å, and one Se atom has moved 0.8 Å towards it.", "The defect's own relaxation in HSE06 gained 0.04 eV at +1, 0.05 eV at 0 and 0.03 eV at −1.", "From H₂ gas at 1000 K and 1 bar, whatever else that would form, H⁺ costs 1.19 eV with the Fermi level at the valence-band top.", "A charge of 0 came out stable in r²SCAN, and here its energy is only an estimate, so the level that skips it may be false."]}, "run_times": {"this_property": ["Our DFT code, r²SCAN single point (8 atoms, 4×4×4 k-mesh): 9 s on 4 vCPUs (AMD EPYC).", "Our DFT code, HSE06 single point with band energies, 2 runs (8 atoms, 75 k-points): 54 s (bands at 1 k-point) and 71 s (bands at 3 k-points) on 16 vCPUs (AMD EPYC).", "Our DFT code, HSE06 single point (8 atoms, 75 k-points): 39 s on 16 vCPUs (AMD EPYC).", "Our DFT code, r²SCAN single point with band energies (8 atoms, 5×5×5 k-mesh, bands at 4 k-points): 10 s on 4 vCPUs (AMD EPYC).", "Our DFT code, r²SCAN DFPT permittivity and Born charges with their ground state (8 atoms, 4×4×4 k-mesh): 3.3 min on 16 vCPUs (AMD EPYC).", "Our DFT code, r²SCAN DFPT Γ-point phonons with their ground state (8 atoms, 4×4×4 k-mesh): 13 min on 16 vCPUs (AMD EPYC).", "pydefect, finite-size charge corrections, 22 runs: 2 to 4 s each on 4 vCPUs, summing to 49 s.", "Its runs, timed or not, include those on the perfect crystal, and the semilocal search for the defect's structures."]}}